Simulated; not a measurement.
{"formula": "VTc", "space_group": "Pm-3m", "property": "vacancy", "of": {"defect": "V vacancy", "charge": 0}, "method": {"name": "r²SCAN supercell, relaxed in a fixed cell", "program": "dft", "known_error": "In 25 pure metals the vacancy's energy was 0.3 eV from the measured one on average and up to 1.1 eV off; no alloy or metallic compound was checked, and of magnetic compounds only two oxides, whose O vacancies were 0.3 and 0.9 eV too high."}, "notes": ["It is in a supercell of 64 atoms that repeats every 10.4 Å.", "In the compound the chemical potential of V is at most its element's, and wherever it is lower, the vacancy costs less by as much."], "caution": "Some of these results are doubtful; see the notes after them.", "values": {"formation_energy_with_its_atom_put_in_its_element_eV": 4.0, "the_same_with_no_atom_moved_eV": 4.11, "element_as": "bcc V (space group Im-3m)", "change_of_net_moment_muB": 0.0}, "structure": {"cell": {"a": 3.006}, "sites": [["V", "1a", 0, 0, 0], ["Tc", "1b", 0.5, 0.5, 0.5]], "relaxed_in": "r²SCAN", "starting_structure": "a measured one from the Crystallography Open Database"}, "ground_state": {"method": "r²SCAN", "program": "dft", "energy_above_hull_meV_per_atom": 0, "magnetic_order": "none"}, "notes_on_the_results": {"notes": ["The energy with no atom moved is rough, since it adds the gain by relaxing as found on the relaxation's coarser k-points.", "Relaxing moves the nearest atoms: 8 Tc by 0.01 Å inwards; 6 V by 0.05 Å inwards.", "The final run's finer k-points raised the vacancy's energy by 0.12 eV, which is included. A learned potential (PET-OMat) gave DFT its first guess. It also pushed the atoms around this vacancy to look for other minima, and the lowest that it reached in that way led DFT to a higher form. Also relaxed: the same site from a pushed guess, 0.48 eV higher (its largest move is Tc's 2.53 Å and its shortest new contact is Tc–Tc at 2.58 Å). That comparison is only on the relaxation's coarser k-points."]}, "run_times": {"this_property": ["The learned potential PET-OMat, relaxations of a supercell with a vacancy (63 atoms, 1 defect position): 17 s on 16 vCPUs (Intel Xeon).", "r²SCAN relaxation in a fixed cell, 3 runs (3×3×3 k-mesh): from 14 s (64 atoms, 3 steps) to 46 s (63 atoms, 4 steps) on 16 vCPUs (AMD EPYC), summing to 81 s.", "r²SCAN single point, 6 runs (63 atoms): from 13 s (3×3×3 k-mesh) to 1.7 min (3×3×3 k-mesh, spin-polarised) on 16 vCPUs (AMD EPYC), summing to 5.2 min.", "r²SCAN single point, 2 runs (2 atoms): 4 s (864 k-points) and 6 s (6,912 k-points) on 4 vCPUs (AMD EPYC).", "Together these used 1.8 vCPU-hours.", "Its runs, timed or not, include those on the perfect crystal, but not any shared ones behind its element's energy."]}}